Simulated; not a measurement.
{"material": "amorphous Si₇₄N₂₆ at 2.586 g/cm³", "nominal_atomic_percent": {"N": 26.0, "Si": 74.0}, "how_its_cells_were_made": "Learned potentials (NEPs) cooled 6 melts of about 100 atoms (starting temperature 2700 to 3300 K) at 4.7 to 23 K/ps, at the stated density. Of several coolings of each, the amorphous one of lowest energy was annealed by the learned potential PET-MAD. The amorphous ones were 6 from NEP89. VASP, in r²SCAN+rVV10 without spin, then relaxed each glass's atoms at 0 K. Springs hindered gas molecules from forming while it was hot. The density is an input. So fast a quench leaves far more dangling bonds than a real film has, and the composition may really crystallise or unmix.", "cell": "Number 6 of 6. One cell's values scatter about the glass's.", "atoms_in_the_cell": {"N": 26, "Si": 74}, "structure": {"method": "A learned potential's quench, last relaxed in r²SCAN+rVV10 by our DFT code.", "cubic_cell_side_angstrom": 11.618, "positions_angstrom": {"N": [[10.51, 3.3, 3.68], [6.04, 5.4, 1.24], [1.37, 4.71, 4.31], [0.65, 7.3, 9.7], [3.5, 4.88, 2.29], [7.9, 3.0, 4.6], [5.58, 2.79, 2.4], [8.31, 4.78, 11.1], [11.21, 4.95, 6.02], [1.52, 6.98, 2.34], [4.22, 5.54, 9.71], [8.73, 5.59, 5.37], [3.88, 7.15, 0.92], [9.13, 5.02, 8.17], [11.1, 4.78, 10.16], [9.58, 7.03, 9.89], [10.38, 7.39, 7.15], [8.42, 4.91, 2.53], [10.6, 9.46, 9.08], [1.97, 5.39, 11.51], [10.63, 8.57, 2.46], [8.22, 7.21, 0.73], [10.71, 6.06, 3.41], [4.18, 3.41, 0.08], [8.43, 1.96, 2.15], [11.06, 6.72, 0.54]], "Si": [[10.5, 11.45, 3.8], [2.1, 8.32, 9.9], [7.78, 5.52, 0.98], [11.52, 1.91, 0.17], [9.94, 9.88, 10.68], [3.28, 8.63, 0.24], [10.5, 8.57, 5.8], [2.35, 8.17, 3.39], [6.98, 8.43, 0.98], [4.17, 1.61, 11.59], [5.38, 6.94, 1.74], [2.17, 9.91, 1.83], [1.8, 10.72, 10.2], [3.25, 0.89, 9.64], [8.08, 11.39, 10.68], [8.39, 3.45, 7.79], [3.88, 10.45, 7.15], [5.44, 9.8, 3.72], [2.49, 6.77, 6.88], [5.85, 7.61, 7.98], [6.87, 2.1, 1.39], [4.04, 3.32, 5.23], [7.55, 9.88, 2.71], [11.47, 10.11, 2.16], [2.57, 3.9, 3.4], [8.42, 0.41, 3.04], [5.23, 1.89, 3.92], [0.05, 3.17, 9.78], [5.79, 9.71, 5.99], [8.99, 6.14, 3.7], [10.03, 1.99, 8.64], [1.34, 2.18, 2.14], [3.66, 6.96, 8.86], [7.56, 11.27, 6.46], [9.45, 5.33, 9.84], [9.7, 7.65, 11.52], [11.52, 1.87, 3.89], [4.57, 7.66, 3.79], [1.33, 4.95, 6.07], [9.27, 8.45, 3.64], [5.34, 9.66, 11.3], [7.67, 4.24, 5.75], [10.75, 7.77, 8.85], [11.43, 7.03, 2.19], [11.61, 11.19, 0.03], [7.6, 3.16, 11.01], [5.08, 1.19, 8.12], [6.42, 3.03, 9.04], [9.79, 10.75, 5.98], [4.88, 4.11, 1.53], [6.97, 11.52, 8.66], [9.34, 1.67, 10.87], [2.63, 6.07, 1.37], [5.6, 5.15, 8.66], [0.44, 6.01, 10.9], [2.41, 3.07, 6.83], [3.21, 4.42, 10.61], [2.24, 2.91, 9.11], [2.39, 11.23, 5.34], [2.88, 0.51, 1.67], [8.84, 3.32, 3.17], [1.05, 1.46, 5.88], [2.0, 9.01, 7.27], [11.1, 0.5, 7.28], [4.63, 7.01, 5.99], [11.28, 4.72, 4.27], [5.45, 9.79, 8.95], [0.36, 10.36, 8.45], [7.26, 1.36, 4.81], [3.96, 11.61, 3.64], [6.09, 0.2, 0.33], [5.44, 4.89, 6.26], [1.13, 9.18, 5.1], [9.87, 5.76, 6.74]]}}, "density": {"method": "It's an input.", "g_per_cm3": 2.59}, "pressure": {"method": "The static pressure at that density, in r²SCAN+rVV10 by our DFT code.", "known_error": "It was within 1.5 GPa of VASP's in 19 films. It depends on the quench, and isn't a prediction of a deposited film's stress.", "gpa": 1.1}, "thermal_conductivity": {"method": "Calculated by the harmonic theory of Allen and Feldman, in r²SCAN+rVV10 without spin, by our plane-wave PAW DFT code. That relaxed the cell's atoms again at its volume, to 0.003 eV/Å, and found its force constants by perturbation theory, at 500 eV and the k-point (¼, ¼, ¼). They were interpolated to 4×4×4 wavevectors, with the long-ranged forces of the Born charges. A mode's diffusivity sums its couplings to the others by the heat flux, and we gave that sum's delta function a Gaussian's standard deviation of 1.3 meV, which is four spacings of the lower half of the modes. The modes have Bose–Einstein statistics, and the structure is frozen at every temperature. Anharmonicity, the long free paths of sound waves, any electrons' heat and a film's interfaces are left out.", "known_error": "It failed its check, and can read far too low. For 17 films of silicon nitride, silicon and carbon at room temperature, it gave a median 0.7 of the measured value, and 0.4 to 1.0 for eight in ten. It told them apart no better than one constant does. Hydrogenated silicon came out at a third of the measured value, and a bulk diamond-like carbon at under a tenth. Three carbon films read 0.8 to 1.5 at room temperature, and 0.4 to 0.9 at 100 K.", "cautions": ["Some of these results are doubtful; see the notes after them."], "at_300_k_w_per_m_k": 0.869, "along_x_y_and_z_at_300_k_w_per_m_k": [0.87, 0.872, 0.865], "by_temperature_w_per_m_k": {"100 K": 0.433, "150 K": 0.619, "200 K": 0.74, "250 K": 0.817, "300 K": 0.869, "400 K": 0.93, "500 K": 0.962, "600 K": 0.982}, "notes_on_the_results": {"cautions": ["In this cell, halving or doubling the Gaussian changes the value at 100 K by 14%."]}}, "dielectric_response": {"method": "Perturbation theory in r²SCAN+rVV10 by our DFT code, on a shifted 2×2×2 mesh, with the ions' part from the harmonic modes at Γ. One soft mode can dominate that part in a cell.", "known_error": "These weren't checked against measurements, and defect levels in a quenched cell's gap can inflate them. In 16 cells the electronic constant was a median 7% above that of a method in VASP, and the static one 11%.", "electronic_dielectric_constant": 14.0, "static_dielectric_constant": 17.7, "mean_born_charges_e": {"N": -3.29, "Si": 1.16}}, "run_times": ["r²SCAN+rVV10 relaxation, perturbation theory with a field and Allen–Feldman sums in our DFT code (100 atoms): 846 s on 16 vCPUs (AMD EPYC)."]}